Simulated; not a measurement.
{"formula": "Pd8Sn2Sb", "space_group": "Immm", "property": "Mössbauer parameters", "of": {"nucleus": "121Sb"}, "method": {"name": "r²SCAN", "program": "dft", "known_error": "In our tests its isomer shifts missed 16 measured ones by 0.5 mm/s on average, and its quadrupole couplings missed 83 measured ones of various elements, three of them Sb's, by 10% in the median."}, "notes": ["The parameters are for atoms at rest. Velocities are for the γ ray of 37.13 keV. The coupling is eQVzz, for the ground level's tabulated quadrupole moment Q of −543 mb (Stone, IAEA, INDC(NDS)-0833, 2021).", "The isomer shift is against InSb, from the density at the nucleus by a straight line that is fitted to the measured shifts of 16 sites. In our tests that line put InSb itself at +0.47 mm/s, and not at zero. How well it ranks similar crystals hasn't been tested.", "Spin–orbit coupling is left out, which can move the gradients at and beside Sn and Sb. In our tests it moved some heavy elements' by next to nothing, and Bi's in Bi₂Se₃ by over half."], "structure": {"cell": {"a": 4.136, "b": 7.384, "c": 12.146}, "sites": [["Pd", "4g", 0, 0.2921, 0], ["Pd", "4i", 0, 0, 0.1527], ["Pd", "8l", 0, 0.2355, 0.3382], ["Sn", "4j", 0.5, 0, 0.3212], ["Sb", "2b", 0, 0.5, 0.5]], "relaxed_in": "r²SCAN", "starting_structure": "a calculated one from the Alexandria database"}, "values": {"sites": {"Sb": {"isomer_shift_mm_per_s": 1.56, "quadrupole_coupling_mm_per_s": -2.17, "Vzz_1e21_V_per_m2": 4.95, "asymmetry": 0.77, "Vzz_axis": "along a"}}}, "ground_state": {"method": "r²SCAN", "program": "dft", "energy_above_hull_meV_per_atom": 39, "magnetic_order": "none"}, "notes_on_the_results": {"notes": ["By Löwdin's projections, Sb's valence shell holds 1.56 s and 3.27 p electrons, of which the p orbital along the axis of Vzz holds 1.06 electrons, and the two across it 1.10 each on average. These counts move charge from anions to cations, so they compare only between sites with like neighbours, and to about 0.03 electron. In our tests an imbalance of under 0.2 electron followed the gradient poorly. In a few test crystals an s electron was worth about −19 mm/s of shift, and a p electron +1."]}, "run_times": {"this_property": ["r²SCAN single point with electric field gradients (11 atoms, 1,080 k-points): 35 s on 16 vCPUs (Intel Xeon).", "r²SCAN single point with electric field gradients (11 atoms, 480 k-points): 42 s on 4 vCPUs (Intel Xeon).", "r²SCAN single point (11 atoms, 480 k-points): 65 s on 4 vCPUs (Intel Xeon).", "Together these used 16 vCPU-minutes."]}}